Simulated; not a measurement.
{"material": "amorphous La₀.₇Mg₀.₃O₁.₃₅ on 4H-SiC", "family": "amorphous insulators on GaN and silicon carbide", "design": {"channel": "4H-SiC", "host": "La", "guest": "Mg", "share": 0.3, "nitrogen": 0}, "what": "one cell of amorphous La₀.₇Mg₀.₃O₁.₃₅", "formula": "La30Mg13O58", "method": "Quenched from the melt with the learned potential PET-MAD, which also gave the vibrations, and relaxed with its cell in r²SCAN (our DFT code). The gap with vibrations is from one snapshot, so its difference from the gap at rest is noisy. A gap is at Γ. It passes over one filled level for every 20 anions, and up to as many empty ones that are spread over fewer than ten atoms. The optical permittivity is from r²SCAN in VASP.", "check_against_measurements": {"summary": "Barriers for holes were compared with 18 photoemission values from three groups, mostly of simple oxides on GaN. A change of insulator within one group's values was 0.63 eV off, against 1.03 eV for predicting no change, but among the metal oxides alone it was hardly better than predicting no change. Barriers for electrons failed the same check (1.6 eV off, no better than no change), and oxynitrides, the interface's own dipole and the other properties are unchecked.", "properties": {"barrier for holes": {"bar": "missed, with an error in a change of 0.63 eV, where 0.5 was allowed and predicting no change gives 1.03", "least_change_taken_as_resolved": "0.65 eV"}}, "failed": {"barrier for electrons": "an error in a change of 1.63 eV, against a bar of 0.50 and 1.60 for predicting no change"}}, "known_limit": "Against 12 measured cases on GaN and SiC, ten of this method's conduction edges were within about 0.8 eV, as often high as low. MgO's was about 3 eV too low, and that of an oxide of Al and Ti 1.5 eV too high. So a change in the barrier for electrons between insulators was no better than predicting none.", "caveats": ["By our own rule, a cell is partly crystallised if its cations' strongest Bragg peak is over half a perfect crystal's. Glassy ones have 0.15 to 0.4 of it, and some lie between.", "The hybrid's gaps of these glasses can miss those of real films by about 2 eV either way. Silica's is 9.9 eV against a measured 8.9 (Afanas'ev and Stesmans, 2000), and MgO's barriers on GaN are 2.3 eV for holes and 0.1 for electrons, against a measured 1.2 and 2.8 (Supardan and colleagues, 2019)."], "quench_ps": 14.4, "partly_crystallised": false, "density_g_cm3": 5.307, "optical_permittivity_zz": 3.849, "gap_ev": {"r2scan": 3.55, "hse06": 4.521, "dielectric_dependent_pbe0": 5.336, "dielectric_dependent_pbe0_with_vibrations": 4.939}, "cations": {"La": {"anions_around": 6.167, "median_bond_angstrom": 2.45}, "Mg": {"anions_around": 4.308, "median_bond_angstrom": 1.994}}, "largest_force_left_ev_angstrom": 0.032, "structure_from_learned_potential": {"lattice_angstrom": [[11.915, 0.0, 0.0], [0.0, 11.915, 0.0], [0.0, 0.0, 11.915]], "sites_fractional": [["O", 0.1035, 0.8427, 0.8087], ["O", 0.0374, 0.9342, 0.3504], ["O", 0.1823, 0.5458, 0.2522], ["O", 0.2659, 0.323, 0.5416], ["La", 0.6475, 0.7431, 0.3267], ["O", 0.9119, 0.7248, 0.6568], ["O", 0.9636, 0.2951, 0.0078], ["O", 0.4279, 0.5586, 0.6055], ["O", 0.4681, 0.4103, 0.162], ["La", 0.1509, 0.2463, 0.1102], ["La", 0.8579, 0.2384, 0.1832], ["O", 0.3433, 0.1856, 0.0667], ["O", 0.265, 0.1323, 0.8037], ["La", 0.625, 0.2154, 0.3829], ["O", 0.3269, 0.4236, 0.7889], ["O", 0.475, 0.6322, 0.255], ["La", 0.1454, 0.5006, 0.8753], ["O", 0.3759, 0.777, 0.7089], ["Mg", 0.4065, 0.266, 0.1959], ["O", 0.834, 0.7843, 0.4007], ["La", 0.8601, 0.9995, 0.4107], ["Mg", 0.5346, 0.4799, 0.2973], ["Mg", 0.3027, 0.4558, 0.6289], ["La", 0.344, 0.1728, 0.4401], ["O", 0.5105, 0.3631, 0.4118], ["La", 0.7691, 0.6118, 0.7774], ["La", 0.8653, 0.6982, 0.0552], ["Mg", 0.1781, 0.949, 0.4291], ["O", 0.7005, 0.7808, 0.1361], ["O", 0.6627, 0.5543, 0.3753], ["Mg", 0.6206, 0.1203, 0.9272], ["O", 0.5096, 0.1167, 0.8008], ["O", 0.0117, 0.3634, 0.2401], ["La", 0.9219, 0.8987, 0.748], ["La", 0.3396, 0.0085, 0.1525], ["O", 0.8103, 0.4607, 0.5581], ["La", 0.1455, 0.1941, 0.6641], ["La", 0.3865, 0.966, 0.8096], ["La", 0.8877, 0.1476, 0.8965], ["Mg", 0.0427, 0.5154, 0.1641], ["O", 0.5783, 0.955, 0.9833], ["La", 0.836, 0.4738, 0.3522], ["O", 0.5099, 0.0883, 0.4984], ["O", 0.7849, 0.5283, 0.9698], ["La", 0.1988, 0.7538, 0.6591], ["La", 0.1457, 0.4023, 0.3882], ["La", 0.6244, 0.4357, 0.0414], ["La", 0.3496, 0.7565, 0.3453], ["O", 0.259, 0.271, 0.2803], ["O", 0.508, 0.8185, 0.4542], ["O", 0.6755, 0.9972, 0.3459], ["O", 0.5669, 0.8921, 0.7305], ["O", 0.2317, 0.3939, 0.0163], ["O", 0.0316, 0.3425, 0.5655], ["O", 0.4785, 0.1365, 0.2678], ["O", 0.6559, 0.2687, 0.6211], ["O", 0.8261, 0.2076, 0.4117], ["O", 0.8017, 0.939, 0.594], ["O", 0.1959, 0.0712, 0.5337], ["O", 0.2978, 0.7573, 0.1542], ["La", 0.4922, 0.777, 0.0654], ["La", 0.6302, 0.0581, 0.6508], ["O", 0.9527, 0.5023, 0.7992], ["O", 0.507, 0.5898, 0.9929], ["La", 0.8558, 0.2711, 0.6057], ["O", 0.3214, 0.9664, 0.3495], ["Mg", 0.6695, 0.8949, 0.8589], ["Mg", 0.8852, 0.4105, 0.9137], ["Mg", 0.6494, 0.3267, 0.7799], ["O", 0.0086, 0.8161, 0.1322], ["O", 0.2747, 0.6371, 0.9242], ["Mg", 0.0222, 0.9683, 0.1901], ["O", 0.577, 0.2909, 0.9245], ["O", 0.7953, 0.7888, 0.8702], ["O", 0.8094, 0.2995, 0.8142], ["O", 0.1441, 0.0486, 0.1217], ["O", 0.7455, 0.0373, 0.8256], ["O", 0.0552, 0.5993, 0.0214], ["O", 0.7413, 0.1483, 0.0434], ["La", 0.1677, 0.7877, 0.002], ["La", 0.3261, 0.5465, 0.1174], ["O", 0.9691, 0.1175, 0.7185], ["O", 0.1789, 0.5631, 0.6723], ["Mg", 0.5215, 0.7781, 0.6154], ["O", 0.906, 0.5987, 0.2184], ["La", 0.3794, 0.2627, 0.8891], ["O", 0.3416, 0.8962, 0.9794], ["La", 0.5985, 0.4818, 0.5593], ["La", 0.9904, 0.5387, 0.611], ["Mg", 0.7889, 0.775, 0.5587], ["La", 0.6894, 0.9821, 0.15], ["O", 0.6626, 0.6847, 0.617], ["O", 0.614, 0.4875, 0.7683], ["O", 0.878, 0.0442, 0.208], ["O", 0.1838, 0.7855, 0.4657], ["La", 0.0179, 0.7314, 0.332], ["O", 0.0093, 0.5527, 0.4208], ["O", 0.7123, 0.3573, 0.226], ["Mg", 0.5053, 0.9727, 0.3722], ["La", 0.4339, 0.5913, 0.8043], ["O", 0.5035, 0.8841, 0.224]]}, "structure_after_r2scan": {"lattice_angstrom": [[12.02, 0.185, 0.042], [0.185, 11.642, 0.121], [0.042, 0.121, 12.104]], "sites_fractional": [["O", 0.1004, 0.8411, 0.8082], ["O", 0.0382, 0.9365, 0.3437], ["O", 0.1784, 0.5428, 0.2515], ["O", 0.2649, 0.3237, 0.5412], ["La", 0.657, 0.7495, 0.3293], ["O", 0.9114, 0.724, 0.6572], ["O", 0.9628, 0.2923, 0.0093], ["O", 0.4258, 0.5664, 0.6051], ["O", 0.4676, 0.4072, 0.1601], ["La", 0.1483, 0.244, 0.1124], ["La", 0.8518, 0.246, 0.1797], ["O", 0.345, 0.1803, 0.0695], ["O", 0.2662, 0.1309, 0.8025], ["La", 0.6222, 0.2193, 0.3903], ["O", 0.3273, 0.4246, 0.7884], ["O", 0.487, 0.6342, 0.244], ["La", 0.1444, 0.5068, 0.8767], ["O", 0.375, 0.7842, 0.7089], ["Mg", 0.4063, 0.2608, 0.1956], ["O", 0.8421, 0.7839, 0.4019], ["La", 0.8604, 0.9999, 0.4051], ["Mg", 0.5532, 0.4768, 0.287], ["Mg", 0.3046, 0.4576, 0.6283], ["La", 0.341, 0.1651, 0.4414], ["O", 0.5149, 0.3737, 0.4124], ["La", 0.7684, 0.6103, 0.7741], ["La", 0.8649, 0.6963, 0.0545], ["Mg", 0.1753, 0.9468, 0.4245], ["O", 0.7033, 0.7879, 0.138], ["O", 0.6697, 0.5569, 0.3778], ["Mg", 0.6194, 0.1229, 0.9236], ["O", 0.5098, 0.1163, 0.7988], ["O", 0.0129, 0.3564, 0.2388], ["La", 0.919, 0.898, 0.7485], ["La", 0.334, 0.001, 0.1548], ["O", 0.8122, 0.4624, 0.5664], ["La", 0.1454, 0.1886, 0.664], ["La", 0.3911, 0.9627, 0.816], ["La", 0.8858, 0.1466, 0.9004], ["Mg", 0.0425, 0.5116, 0.1626], ["O", 0.5801, 0.9577, 0.9848], ["La", 0.8404, 0.4708, 0.3596], ["O", 0.5085, 0.0845, 0.501], ["O", 0.7824, 0.5271, 0.9706], ["La", 0.2001, 0.7611, 0.655], ["La", 0.1435, 0.396, 0.3877], ["La", 0.6226, 0.4287, 0.0361], ["La", 0.357, 0.7529, 0.3471], ["O", 0.2592, 0.2628, 0.2807], ["O", 0.5091, 0.8155, 0.4531], ["O", 0.6778, 0.9878, 0.3475], ["O", 0.5713, 0.884, 0.7359], ["O", 0.2293, 0.3932, 0.0176], ["O", 0.0286, 0.3348, 0.5625], ["O", 0.486, 0.1343, 0.2724], ["O", 0.6553, 0.268, 0.6211], ["O", 0.8212, 0.2147, 0.412], ["O", 0.8036, 0.9471, 0.5918], ["O", 0.1938, 0.0628, 0.5349], ["O", 0.293, 0.7607, 0.1628], ["La", 0.5008, 0.7708, 0.0735], ["La", 0.6278, 0.0562, 0.6522], ["O", 0.9574, 0.4992, 0.8002], ["O", 0.507, 0.5894, 0.9887], ["La", 0.8547, 0.2658, 0.6089], ["O", 0.3202, 0.9671, 0.3514], ["Mg", 0.6706, 0.8946, 0.8633], ["Mg", 0.8859, 0.4103, 0.9137], ["Mg", 0.6461, 0.3287, 0.7763], ["O", 0.0065, 0.8173, 0.1268], ["O", 0.2736, 0.6385, 0.9299], ["Mg", 0.0167, 0.9701, 0.1855], ["O", 0.568, 0.2933, 0.9164], ["O", 0.7969, 0.7851, 0.8707], ["O", 0.8054, 0.3029, 0.8164], ["O", 0.1398, 0.0441, 0.114], ["O", 0.7466, 0.0381, 0.8271], ["O", 0.0526, 0.5994, 0.0223], ["O", 0.7333, 0.1624, 0.0415], ["La", 0.1665, 0.7946, 0.0028], ["La", 0.3246, 0.5457, 0.1185], ["O", 0.9697, 0.1189, 0.7251], ["O", 0.1782, 0.5675, 0.6727], ["Mg", 0.5214, 0.7782, 0.6144], ["O", 0.9068, 0.5955, 0.2204], ["La", 0.3748, 0.2605, 0.8915], ["O", 0.3458, 0.8931, 0.9849], ["La", 0.5985, 0.4909, 0.5569], ["La", 0.993, 0.5355, 0.6125], ["Mg", 0.7933, 0.7779, 0.5571], ["La", 0.6772, 0.9942, 0.1523], ["O", 0.6668, 0.688, 0.6105], ["O", 0.6118, 0.494, 0.7639], ["O", 0.8714, 0.0496, 0.2039], ["O", 0.1859, 0.7786, 0.4604], ["La", 0.0253, 0.7268, 0.3255], ["O", 0.0103, 0.5502, 0.4233], ["O", 0.7035, 0.3685, 0.2278], ["Mg", 0.5071, 0.9737, 0.3717], ["La", 0.4307, 0.5928, 0.8048], ["O", 0.5033, 0.8863, 0.2262]]}, "run_times": ["r²SCAN and HSE06 on the channel's crystal in our DFT code (8 atoms): 8 s on 16 vCPUs (Intel Xeon).", "melt, quench and vibrations of the glass with PET-MAD, 6 runs (101 atoms): 1,826 to 1,907 s each on 4 vCPUs (AMD EPYC).", "r²SCAN relaxation of the glass in our DFT code, 6 runs (101 atoms): 114 to 884 s each on 16 vCPUs (AMD EPYC, Intel Xeon).", "levels of the glass in our DFT code, once with HSE06 and twice with dielectric-dependent PBE0, 6 runs (101 atoms): 288 to 979 s each on 16 vCPUs (AMD EPYC, Intel Xeon).", "melt and quench of the insulator on the channel with PET-MAD, 10 runs (274 atoms): 724 to 2,111 s each on 16 vCPUs (AMD EPYC, Intel Xeon).", "r²SCAN relaxation of the stack in our DFT code, 10 runs (370 atoms): 243 to 831 s each on 16 vCPUs (AMD EPYC, Intel Xeon)."]}